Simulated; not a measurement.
{"formula": "Na2In2SnSe6", "space_group": "C2/m", "property": "Mössbauer parameters", "of": {"nucleus": "119Sn"}, "method": {"name": "r²SCAN+rVV10", "program": "dft", "known_error": "In our tests its isomer shifts missed 27 measured ones by 0.12 mm/s on average, and its splittings were typically a quarter off, and too large for tin(II)."}, "notes": ["The parameters are for atoms at rest. Velocities are for the γ ray of 23.87 keV. The splitting has the sign of eQVzz, for the excited level's tabulated quadrupole moment Q of −132 mb (Stone, IAEA, INDC(NDS)-0833, 2021).", "The isomer shift is against CaSnO₃ or SnO₂, from the density at the nucleus by a straight line that is fitted to the measured shifts of 27 sites. How well it ranks similar crystals hasn't been tested.", "Spin–orbit coupling is left out, which can move the gradients at and beside In and Sn. In our tests it moved some heavy elements' by next to nothing, and Bi's in Bi₂Se₃ by over half.", "The remaining notes are on the crystal's structure and ground state.", "The gap in r²SCAN+rVV10 is typically 20 to 30% too narrow, by our tests."], "values": {"sites": {"Sn": {"isomer_shift_mm_per_s": 1.33, "quadrupole_splitting_mm_per_s": 0.42, "Vzz_1e21_V_per_m2": -5.07, "asymmetry": 0.03, "Vzz_axis": "towards a neighbouring Se"}}}, "structure": {"cell": {"a": 6.79, "b": 11.769, "c": 7.368, "beta": 108.03}, "sites": [["Na", "4g", 0, 0.1663, 0], ["In", "4h", 0, 0.3292, 0.5], ["Sn", "2c", 0, 0, 0.5], ["Se", "4i", 0.2532, 0, 0.2835], ["Se", "8j", 0.2391, 0.1639, 0.7238]], "relaxed_in": "r²SCAN+rVV10", "starting_structure": "a calculated one from the Alexandria database"}, "ground_state": {"method": "r²SCAN+rVV10", "program": "dft", "energy_above_hull_meV_per_atom": 9, "magnetic_order": "none"}, "notes_on_the_results": {"notes": ["By Löwdin's projections, Sn's valence shell holds 1.23 s and 2.04 p electrons, of which the p orbital along the axis of Vzz holds 0.70 electrons, and the two across it 0.67 each on average. These counts move charge from anions to cations, so they compare only between sites with like neighbours, and to about 0.03 electron. In our tests an imbalance of under 0.2 electron followed the gradient poorly. In a few test crystals an s electron was worth about +3.6 mm/s of shift, and a p electron −0.4."]}, "run_times": {"this_property": ["r²SCAN+rVV10 single point with electric field gradients (11 atoms, 180 k-points): 21 s on 16 vCPUs (Intel Xeon).", "r²SCAN+rVV10 single point (11 atoms, 180 k-points): 8 s on 16 vCPUs (AMD EPYC).", "Together these used 7.7 vCPU-minutes."]}}